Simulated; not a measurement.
{"formula": "Ag2Al", "space_group": "P2_1/m", "property": "orbital make-up of the electronic states", "method": {"name": "r²SCAN, with Löwdin's projections of the states", "program": "our DFT code", "known_error": "In our tests on 61 crystals, our DFT code and VASP agreed within 0.05 eV on a centre and 1 point on a share nine times in ten, but another choice of orbitals often changes a share by 10 to 60% of itself, and typically moves a centre by 0.1 eV, or by 0.3 for an early metal's d and 0.7 for a metal's p."}, "notes": ["Our DFT code projects the states on free atoms' orbitals, made orthogonal by Löwdin's method, and our own script averages over energy, so counts and shares are approximate.", "A shell's centre is the mean energy of the middle 80% of its filled states, over all its element's atoms, and its marks are the means around their 10% and 90% points. Its count includes its share of the bonds, so a formally empty shell has one too.", "Energies are from the Fermi level, and states are counted down to −12 eV, or −17 for Al 3p. A shell may have gaps between its marks, so its centre is a mean and needn't be a level. Weight in a distant band can pull a mark far out, and the centre too.", "Densities of states are of both spins, and are converged to about 5%, except beside narrow peaks and in dips. Those at the Fermi level are averaged over about 0.1 eV, so beside a steep edge they take in its tail."], "caution": "Some of these results are doubtful; see the notes after them.", "structure": {"cell": {"a": 4.791, "b": 3.002, "c": 7.223, "beta": 106.97}, "sites": [["Ag", "2e", 0.0298, 0.25, 0.3383], ["Ag", "2e", 0.2562, 0.25, 0.0074], ["Al", "2e", 0.482, 0.25, 0.6716]], "relaxed_in": "r²SCAN", "starting_structure": "a calculated one from the Alexandria database"}, "values": {"filled_shells": {"Ag 4d": {"electrons_per_atom": 9.8, "centre_eV": -5.43, "lower_mark_eV": -6.7, "upper_mark_eV": -4.0}, "Al 3p": {"electrons_per_atom": 2.5, "centre_eV": -3.84, "lower_mark_eV": -7.6, "upper_mark_eV": -0.7}}, "states_at_the_fermi_level_per_eV_per_atom": 0.25, "mean_states_per_eV_per_atom_in_ranges_from_the_fermi_level": {"−1.5 to 0 eV": 0.28, "−0.3 to 0 eV": 0.24, "0 to 0.3 eV": 0.24, "0 to 1.5 eV": 0.23}, "shares_at_the_fermi_level_percent": {"Al 3p": 45, "Ag 4d": 12, "the rest": 43}, "states_at_the_fermi_level_per_eV_per_atom_of_its_element": {"Ag 4d": 0.044, "Al 3p": 0.34}}, "ground_state": {"method": "r²SCAN", "program": "our DFT code", "energy_above_hull_meV_per_atom": 11, "magnetic_order": "none"}, "notes_on_the_results": {"notes": ["Within 1.5 eV of the Fermi level the density of states, per eV and atom and averaged over about 0.1 eV, is highest (0.33) at the lower end of that range. Within 1.5 eV of the Fermi level it is lowest (0.20) at +0.60 eV.", "The rest of the states lies in shells that aren't named, such as most elements' outer s, or in no orbital, as between the atoms. At the Fermi level it is so large that the named shells are a poor description. Most metals' empty p shells aren't projected on, so their neighbours' counts and shares take in part of that weight.", "The remaining notes are on the crystal's structure and ground state.", "Another structure of this formula, one built by analogy with a form of Ag₂Ga, in space group P-62m, lies 9 meV per atom below the crystal."]}, "run_times": {"this_property": ["Our DFT code, r²SCAN single point with density of states (6 atoms, 480 k-points, 3,080-point k-mesh for the density of states): 14 s on 16 vCPUs (AMD EPYC)."]}}